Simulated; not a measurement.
{"formula": "Ga2Sn", "space_group": "Fd-3m", "property": "Mössbauer parameters", "of": {"nucleus": "119Sn"}, "method": {"name": "r²SCAN", "program": "our DFT code", "known_error": "In our tests its isomer shifts missed 27 measured ones by 0.12 mm/s on average, and its splittings were typically a quarter off, and too large for tin(II)."}, "notes": ["The parameters are for atoms at rest. Velocities are for the γ ray of 23.87 keV.", "The isomer shift is against CaSnO₃ or SnO₂, from the density at the nucleus by a straight line that is fitted to the measured shifts of 27 sites. How well it ranks similar crystals hasn't been tested.", "The values leave out spin–orbit coupling.", "The remaining notes are on the crystal's structure and ground state.", "r²SCAN puts grey tin, the reference for Sn, about 0.1 eV per atom too far below white tin, the metal (against the real difference in Mehl et al., arXiv:2010.07168). So a metal's formation energy can be about 0.1 eV too high for each Sn atom, as our fit to measured intermetallics also finds, with a wide scatter. That changes its energy above the hull only where elemental Sn is a competing phase."], "values": {"sites": {"Sn": {"isomer_shift_mm_per_s": 3.07, "quadrupole_splitting_mm_per_s": 0}}}, "structure": {"origin_choice": 2, "cell": {"a": 7.974}, "sites": [["Ga", "16c", 0, 0, 0], ["Sn", "8b", 0.375, 0.375, 0.375]], "relaxed_in": "r²SCAN", "starting_structure": "a calculated one from the Open Quantum Materials Database"}, "ground_state": {"method": "r²SCAN", "program": "our DFT code", "energy_above_hull_meV_per_atom": 216, "magnetic_order": "none"}, "repeats": [{"of": "a Mössbauer calculation", "report": ["Mössbauer parameters of ¹¹⁹Sn, by VASP in r²SCAN, for the crystal at rest and without moments. Every atom is held where it was in our DFT code's calculation of the quadrupole splitting.", "Sn: no quadrupole splitting.", "By ABINIT in r²SCAN, with every atom held where it was in our DFT code's calculation, the isomer shift of ¹¹⁹Sn is +3.08 mm/s at Sn. ABINIT freezes the core electrons, so it has a straight-line calibration of its own, which misses 27 measured sites by 0.12 mm/s on average.", "ABINIT's shift is for our DFT code's structure, and comes from a line of its own, fitted to nearly the same measured crystals. The number of sites follows from the structure, which the repeat holds, so it isn't checked."]}], "notes_on_the_results": {"notes": ["By Löwdin's projections, Sn's valence shell holds 1.65 s and 2.02 p electrons. These counts move charge from anions to cations, so they compare only between sites with like neighbours, and to about 0.03 electron. In a few test crystals an s electron was worth about +3.6 mm/s of shift, and a p electron −0.4."]}, "run_times": {"this_property": ["Our DFT code, r²SCAN single point with electric field gradients, 2 runs (6 atoms): 13 s (11×11×11 k-mesh) and 19 s (15×15×15 k-mesh) on 4 vCPUs (Intel Xeon).", "Our DFT code, r²SCAN single point (6 atoms, 9×9×9 k-mesh): 11 s on 4 vCPUs (Intel Xeon).", "Together these used 2.9 vCPU-minutes."]}}